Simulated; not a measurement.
{"title": "The residual resistivity of Pt2Al3 (space group P-3m1) with a long-range order of 0.75", "composition, at.%": {"Al": 60.0, "Pt": 40.0}, "the perfect crystal": "Pt2Al3 (space group P-3m1), P-3m1 (164)", "series": ["The residual resistivity of Pt2Al3 (space group P-3m1) as it loses its order", "The residual resistivity of aluminides with a long-range order of about 0.75"], "method": "The Kubo–Greenwood formula, summed by our own script on the levels and velocities of plane-wave PAW DFT in VASP 6.6.1, in r²SCAN, PBEsol and LDA, all on structures that PBEsol relaxed at 400 eV on 2×2×2 k-points. Each method has one self-consistent run on each cell, on 8 other inequivalent k-points, at 400 eV, with a Gaussian smearing of 0.1 eV and the PBE PAW datasets Al and Pt. The runs have no spin, and no moments were tried. A periodic cell conducts perfectly by itself, so each one's conductivity, as a mean over directions, was summed with an added scattering rate η of 0.1 to 0.5 eV (a Lorentzian's half width), and fitted to 1/(ρ + aη) + cη. The result is the cells' mean ρ, and the extrapolation is our own. The atoms are at rest, so it leaves out phonons, as well as grain boundaries, surfaces, spin–orbit coupling and localisation beyond the cell.", "structures found by": "Three supercells of different shapes each had 120 Al and 80 Pt sites. In each, 12 random atoms of each element swapped places. The long-range order is 1 less the shares of each element's sites that hold the other, so that 0 is random. Each cell was shaken and relaxed on the learned potential PET-MAD, and PBEsol then relaxed its atoms and its cell. The disorder is frozen in, and wasn't annealed. We didn't calculate whether the crystal would hold so much, or would hold it in this form, so a real film may instead have other defects, clusters or a second phase.", "our tests": "We compared about 680 of our results with about 3 defects for each 100 sites, in PBEsol, with the dilute limit by another method and program, which they needn't match exactly. In hosts with ample carriers, about 530 defects with no spin gave a median of 0.99 times that limit, with four fifths between 0.78 and 1.22 times, and all between 0.3 and 2.5. Another 70 weak scatterers, whose limit is under 5 µΩ·cm, gave 0.8 to 2.3 times, and 34 that were run with spin 0.2 to 1.9. In semimetals and other hosts with few carriers, 46 gave 0.1 to 3.3 times. That leaves out the cases that we call unresolved and ten whose guests lay in another place, and no larger amount was compared. The functionals share these errors, so their spread is no bound on them.", "lab check": "This method narrowly passed its lab check on crystals. r²SCAN (or PBEsol, for three with moments) was off by a factor of 1.32 on average, where our limit for passing is 1.35, against the measured residual resistivities of 21 crystals with 2 to 26% of vacancies or solutes. It gave 0.6 to 1.3 times the measured value, but 3.5 times for one nitride whose perfect crystal is unstable. It put in the right order all ten pairs that differ only in amount, and whose measured values differ by over 20%. None had interstitials or exchanged atoms, and none was of NiAl, TiN, Ru, Mo, Rh or Ir.", "doubts": ["Spin–orbit coupling, which these values lack, raised the resistivity of a lone defect of their sort by 36% in our other runs."], "results": {"r²SCAN": {"the residual resistivity, in µΩ·cm": 117, "the same from each cell alone, µΩ·cm": [135, 102, 113], "the same from η of 0.2 to 0.6 eV, µΩ·cm": 120, "the same for the perfect crystal, which should give zero, µΩ·cm": 0.6, "states at the Fermi level, per eV and atom": 0.22, "the perfect crystal's states there": 0.16, "energy over the perfect crystal, eV per atom": 0.212}, "PBEsol": {"the residual resistivity, in µΩ·cm": 111, "the same from each cell alone, µΩ·cm": [124, 100, 108], "the same from η of 0.2 to 0.6 eV, µΩ·cm": 115, "the same for the perfect crystal, which should give zero, µΩ·cm": 0.8, "states at the Fermi level, per eV and atom": 0.24, "the perfect crystal's states there": 0.16, "energy over the perfect crystal, eV per atom": 0.196}, "LDA": {"the residual resistivity, in µΩ·cm": 110, "the same from each cell alone, µΩ·cm": [124, 100, 107], "the same from η of 0.2 to 0.6 eV, µΩ·cm": 115, "the same for the perfect crystal, which should give zero, µΩ·cm": 0.8, "states at the Fermi level, per eV and atom": 0.24, "the perfect crystal's states there": 0.16, "energy over the perfect crystal, eV per atom": 0.2}}, "the methods' range, as % of their mean": 6, "each element's rough share of the states at the Fermi level within the atoms' spheres, in r²SCAN, %": {"Al": 19, "Pt": 81}, "the relaxed cells, in PBEsol": {"density, g/cm³": 9.65, "the perfect crystal's density, g/cm³": 9.86, "swelling over the perfect crystal with as many sites, % by volume (unsure by 0.5 points or more)": 2.2, "the largest principal strain of any cell against the perfect crystal, at equal volumes, % (unsure by up to 2 points)": 0.9, "rms move of the atoms from their sites, Å": 0.32, "shortest and typical distance from an atom of the first element to the nearest of the second, Å": {"Pt–Pt": [2.62, 2.83], "Pt–Al": [2.35, 2.47], "Al–Al": [2.56, 2.76]}}, "the first cell": {"vectors, Å": [[4.28, -7.366, 10.366], [-12.758, -7.309, 0.007], [6.439, -11.059, -10.38]], "atoms, Å": [["Al", 0.27, -22.21, 0.11], ["Al", -0.31, -19.76, 3.25], ["Al", -2.01, -13.51, -8.58], ["Al", -2.12, -13.48, -5.95], ["Al", -2.18, -18.32, -5.3], ["Al", -2.09, -16.02, -1.95], ["Al", 0.03, -17.03, -3.34], ["Al", -2.19, -18.57, 0.53], ["Al", -2.15, -15.95, 3.35], ["Al", 0.04, -17.29, 1.8], ["Al", -2.23, -15.86, 0.73], ["Al", -4.31, -14.77, -5.15], ["Al", -4.22, -12.16, -1.87], ["Al", -2.16, -13.5, -3.27], ["Al", -4.53, -14.71, -0.46], ["Al", -4.28, -12.2, 3.27], ["Al", -2.09, -13.08, 1.73], ["Al", -4.15, -14.66, 5.1], ["Al", -4.07, -12.17, 8.49], ["Al", -1.89, -13.37, 7.04], ["Al", -2.0, -18.27, 5.13], ["Al", -6.26, -8.5, -1.81], ["Al", -4.27, -9.79, -3.41], ["Al", -6.41, -10.97, 0.1], ["Al", -6.17, -8.66, 3.25], ["Al", -3.84, -9.7, 1.62], ["Al", -6.14, -11.01, 5.22], ["Al", 0.27, -19.62, -1.86], ["Al", -0.06, -19.57, -4.45], ["Al", -8.41, -7.25, -0.16], ["Al", -1.91, -16.15, -7.05], ["Al", -6.16, -6.21, 1.84], ["Al", 2.13, -18.5, 0.06], ["Al", 2.19, -16.0, 3.34], ["Al", 4.31, -17.15, 1.94], ["Al", 2.2, -15.88, 0.68], ["Al", 0.13, -14.79, -5.03], ["Al", 0.01, -12.4, -1.87], ["Al", 2.57, -13.61, -3.37], ["Al", -0.09, -14.66, -0.27], ["Al", 0.05, -12.13, 3.27], ["Al", 2.31, -13.35, 1.87], ["Al", 2.43, -13.59, 4.64], ["Al", -0.06, -14.79, 5.05], ["Al", -2.82, -6.37, -3.03], ["Al", -2.11, -10.91, -5.03], ["Al", -2.13, -8.8, -1.66], ["Al", 0.08, -10.04, -3.39], ["Al", -1.85, -8.58, 3.3], ["Al", 0.22, -9.82, 1.78], ["Al", -2.02, -11.07, 5.1], ["Al", 4.18, -19.63, -2.01], ["Al", -0.14, -10.02, 7.06], ["Al", 2.3, -15.84, -6.99], ["Al", -2.17, -6.17, 1.83], ["Al", 2.34, -18.49, -4.81], ["Al", 2.29, -16.13, -2.01], ["Al", 4.36, -17.19, -0.64], ["Al", -1.94, -11.02, 10.17], ["Al", 0.1, -12.14, -7.04], ["Al", 2.09, -13.5, -8.55], ["Al", 6.58, -18.38, 0.29], ["Al", 6.47, -16.1, 3.29], ["Al", 4.4, -9.92, -8.55], ["Al", 6.24, -13.41, -3.41], ["Al", 4.46, -14.36, -0.26], ["Al", 4.28, -11.95, 3.33], ["Al", 6.26, -13.51, 1.82], ["Al", 6.24, -13.64, 4.51], ["Al", 2.14, -10.99, -5.18], ["Al", 2.17, -8.76, -1.92], ["Al", 4.57, -9.98, -3.24], ["Al", 2.31, -11.26, -0.44], ["Al", 2.15, -8.49, 3.27], ["Al", 4.2, -9.62, 1.81], ["Al", 2.31, -11.04, 5.6], ["Al", 2.16, -8.48, 8.57], ["Al", 2.09, -8.48, 5.92], ["Al", -0.08, -7.35, -3.77], ["Al", -0.17, -4.68, -1.94], ["Al", 2.18, -6.05, -3.13], ["Al", 2.05, -6.15, -0.47], ["Al", -0.19, -4.95, 3.45], ["Al", 2.06, -5.99, 2.08], ["Al", -0.13, -7.2, 5.36], ["Al", 6.42, -15.98, -1.94], ["Al", 2.13, -5.87, 7.07], ["Al", -2.31, -3.6, -0.25], ["Al", 4.25, -12.47, -6.99], ["Al", -0.15, -2.69, 1.88], ["Al", 8.53, -14.71, 0.51], ["Al", -4.11, -19.63, 3.26], ["Al", -6.28, -18.41, -5.4], ["Al", -4.35, -17.15, -3.29], ["Al", 6.34, -11.03, -0.57], ["Al", -6.42, -15.81, 3.37], ["Al", -4.51, -17.19, 1.93], ["Al", 6.27, -10.83, 5.31], ["Al", -6.61, -16.04, 8.37], ["Al", -8.46, -9.53, -3.28], ["Al", 4.27, -7.54, -5.12], ["Al", -8.55, -12.03, -1.79], ["Al", -6.16, -13.83, -3.21], ["Al", -8.52, -12.17, -4.43], ["Al", -8.36, -14.67, -0.05], ["Al", -8.45, -12.25, 3.45], ["Al", -6.41, -13.45, 1.82], ["Al", -8.36, -14.6, 5.32], ["Al", -1.94, -23.47, -1.84], ["Al", -6.19, -13.43, 7.06], ["Al", -4.08, -19.63, -7.04], ["Al", -8.36, -9.87, 1.93], ["Al", -10.59, -8.87, 0.65], ["Al", -10.51, -10.96, 5.19], ["Al", -4.08, -19.58, -1.8], ["Al", -2.16, -20.86, -3.26], ["Al", -1.94, -20.95, -0.59], ["Al", 10.62, -18.37, -0.03], ["Al", -6.38, -15.69, -7.12], ["Al", -4.15, -17.1, -8.58], ["Pt", 0.06, -19.7, 0.71], ["Pt", -2.09, -15.82, -4.46], ["Pt", 0.12, -17.1, -0.8], ["Pt", 0.07, -17.19, 4.23], ["Pt", -4.11, -12.32, -4.47], ["Pt", -2.25, -13.64, -0.8], ["Pt", -4.4, -12.36, 0.79], ["Pt", -2.09, -13.48, 4.17], ["Pt", -4.06, -12.33, 6.01], ["Pt", -6.35, -6.15, -0.79], ["Pt", -2.09, -15.89, 6.03], ["Pt", -4.33, -9.86, -0.96], ["Pt", -6.47, -8.59, 0.83], ["Pt", -4.06, -9.79, 4.13], ["Pt", -4.56, -9.61, 6.88], ["Pt", 2.32, -20.93, -0.79], ["Pt", -1.94, -15.95, -9.47], ["Pt", 0.12, -17.4, -5.96], ["Pt", 0.0, -9.74, -6.0], ["Pt", -0.16, -12.34, -4.42], ["Pt", 2.08, -13.82, -0.85], ["Pt", 0.29, -12.27, 0.87], ["Pt", -0.06, -12.07, 8.42], ["Pt", 0.24, -12.4, 5.66], ["Pt", -2.1, -5.99, -0.77], ["Pt", -2.18, -8.49, -4.34], ["Pt", 0.18, -10.07, -0.95], ["Pt", -2.09, -11.0, 0.21], ["Pt", -1.54, -8.38, 0.83], ["Pt", 0.27, -9.74, 4.41], ["Pt", -1.98, -8.73, 5.91], ["Pt", -0.03, -9.48, 9.52], ["Pt", -4.09, -7.45, 0.38], ["Pt", -4.22, -4.8, 0.92], ["Pt", -2.21, -6.29, 4.34], ["Pt", 4.41, -17.25, -3.02], ["Pt", 2.16, -15.99, -4.42], ["Pt", 4.31, -19.47, 0.81], ["Pt", 1.98, -13.41, -6.01], ["Pt", 6.27, -15.94, 0.77], ["Pt", 4.26, -9.82, -6.14], ["Pt", 4.32, -14.71, -5.59], ["Pt", 4.35, -12.34, -1.83], ["Pt", 4.3, -12.13, -4.54], ["Pt", 6.75, -13.66, -0.97], ["Pt", 4.34, -12.09, 0.95], ["Pt", 2.1, -8.49, -4.41], ["Pt", 4.16, -9.7, -0.76], ["Pt", 2.14, -8.35, 0.81], ["Pt", 4.21, -9.63, 4.3], ["Pt", 3.91, -9.7, 7.04], ["Pt", -0.1, -2.31, -0.59], ["Pt", 4.45, -12.41, 5.81], ["Pt", 0.13, -7.34, -1.27], ["Pt", -0.01, -5.02, 0.96], ["Pt", 2.19, -6.21, 4.53], ["Pt", 6.56, -15.8, -4.38], ["Pt", 8.55, -17.1, -0.85], ["Pt", 4.29, -12.32, -9.42], ["Pt", 6.68, -13.49, -6.1], ["Pt", -2.28, -20.81, 1.96], ["Pt", -4.6, -19.47, 0.86], ["Pt", -6.59, -13.33, -5.6], ["Pt", -6.18, -16.06, -1.87], ["Pt", -6.35, -16.06, -4.59], ["Pt", -3.89, -17.22, -0.67], ["Pt", -6.37, -15.89, 0.91], ["Pt", -4.24, -17.27, 4.41], ["Pt", -6.21, -15.78, 5.98], ["Pt", -8.5, -9.63, -0.81], ["Pt", -6.53, -13.21, -0.92], ["Pt", -8.59, -12.26, 0.95], ["Pt", -6.31, -13.39, 4.35], ["Pt", -8.38, -12.17, 6.11], ["Pt", -6.34, -13.66, 9.59], ["Pt", 2.05, -3.81, -0.74], ["Pt", -8.31, -9.74, 4.47], ["Pt", -4.16, -19.54, -4.29], ["Pt", -1.99, -23.3, 0.71], ["Pt", -4.17, -17.13, -6.15]]}, "run_times": ["relaxations with the learned potential PET-MAD, and not DFT, 4 runs (200 atoms): 42 to 129 s each on 4 vCPUs (AMD EPYC).", "PBEsol relaxation, in VASP, 8 runs (200 atoms): 512 to 3,799 s each on 32 vCPUs (AMD EPYC, Intel Xeon).", "r²SCAN single point with optical matrix elements, in VASP, 6 runs (200 atoms): 1,268 to 2,443 s each on 32 vCPUs (AMD EPYC).", "PBEsol single point with optical matrix elements, in VASP, 6 runs (200 atoms): 607 to 1,290 s each on 32 vCPUs (AMD EPYC, Intel Xeon).", "LDA single point with optical matrix elements, in VASP, 6 runs (200 atoms): 777 to 2,497 s each on 32 vCPUs (AMD EPYC, Intel Xeon)."]}